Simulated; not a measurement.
{"formula": "Rb2CuCrSe4", "space_group": "Fddd", "property": "band gap", "method": {"name": "HSE06, without phonons or spin–orbit coupling", "program": "The DFT code, with its own PAW data", "known_error": "In our tests on 44 magnetic insulators of 3d metals, HSE06 missed the measured gap, mostly an edge of absorption, by 0.7 eV on average, and was usually too wide."}, "notes": ["HSE06 can open a false gap in a magnetic chalcogenide, pnictide or intermetallic compound of V, Cr, Fe, Co or Ni that is really a metal, or make a real gap far too wide: in one of our tests three times the measured one.", "The remaining notes are on the crystal's structure and ground state.", "Without a U, r²SCAN+rVV10 can turn an insulating sulfide or selenide with moments into a metal, as r²SCAN did GaV₄S₈ in our tests, though most such metals had no gap in HSE06 either.", "r²SCAN+rVV10 can give a metal moments that are too large, or that the real one lacks, and can choose the wrong order."], "caution": "The crystal's structure or ground state is in some doubt; see the notes after the results.", "structure": {"origin_choice": 2, "cell": {"a": 5.692, "b": 13.341, "c": 23.86}, "sites": [["Rb", "16g", 0.125, 0.125, 0.4453], ["Cu", "8a", 0.125, 0.125, 0.125], ["Cr", "8b", 0.125, 0.125, 0.625], ["Se", "32h", 0.11, 0.2772, 0.9301]], "relaxed_in": "r²SCAN+rVV10", "starting_structure": "a calculated one from the Alexandria database"}, "values": {"band_gap_eV": 0.31, "gap_type": null, "least_direct_gap_eV": null}, "ground_state": {"method": "r²SCAN+rVV10", "program": "dft", "energy_above_hull_meV_per_atom": 56, "band_gap_eV": 0.0, "magnetic_order": "ferromagnetic", "kind_of_order_is_decided_in_this_method": false}, "notes_on_the_results": {"notes": ["By itself the majority spin has a gap of 0.31 eV, and the minority spin one of 2.51.", "The band edges were sought over the whole zone, but the least direct gap wasn't.", "HSE06's state is the lowest that the DFT code found in a search among other orbitals, spin states and valences, in the ground state's cell and magnetic order.", "It lies 2.0 meV per atom below the state that HSE06 reaches without a search, which has no gap.", "The search can miss a lower state, and doesn't try orders of the charges or orbitals that need a larger cell.", "The gap is from a k-mesh of 40 points, and changes by under 1% on one of 117.", "The remaining notes are on the crystal's structure and ground state.", "The magnetic order is undecided, since the lowest states are too close to rank with confidence."]}, "run_times": {"this_property": ["HSE06 single point (16 atoms, 40 k-points, spin-polarised): 3.2 min on 16 vCPUs (Intel Xeon).", "HSE06 search for a lower state of the electrons (16 atoms, 40 k-points, spin-polarised): 24 min on 16 vCPUs (Intel Xeon).", "HSE06 single point with a search for the band edges (16 atoms, 40 k-points, spin-polarised): 95 s on 16 vCPUs (Intel Xeon).", "HSE06 single point with a search for the band edges, on a denser k-mesh (16 atoms, 117 k-points, spin-polarised): 4.7 min on 16 vCPUs (Intel Xeon).", "Together these used 8.9 vCPU-hours."]}}